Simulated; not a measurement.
{"formula": "Pb2Nb2O3(SeO3)4", "space_group": "C2/c", "property": "the band gap in the modified Becke–Johnson potential, a semilocal stand-in for a hybrid", "method": {"name": "the mBJ potential, starting from the crystal as relaxed in r²SCAN", "program": "VASP 6.6.1", "run_in": "mBJ", "in_general": "Tran and Blaha's potential (2009) is made for gaps. It is self-consistent on the ground state's structure and magnetic order, without spin–orbit coupling. In our tests against measured gaps, it erred by 0.2 eV without bias for 29 common s–p semiconductors, where r²SCAN was 0.55 too low. mBJ averaged 0.7 too low for wide-gap insulators, 0.4 for empty d shells and 1.3 for copper(I). Open d shells can be far off. VASP gives the potential and its levels, and our own scripts find the band edges.", "caveats": ["The authors of mBJ fitted its two parameters to the measured band gaps of 23 solids, and this crystal may have been among them."]}, "structure": {"cell": {"a": 26.686, "b": 7.062, "c": 7.706, "beta": 94.37}, "sites": [["Pb", "8f", 0.2033, 0.1111, 0.3125], ["Nb", "8f", 0.071, 0.492, 0.2385], ["Se", "8f", 0.0797, 0.0754, 0.5147], ["Se", "8f", 0.1888, 0.3911, 0.9384], ["O", "4e", 0, 0.4974, 0.25], ["O", "8f", 0.0747, 0.2286, 0.6891], ["O", "8f", 0.0754, 0.2236, 0.3363], ["O", "8f", 0.0753, 0.4259, 0.0149], ["O", "8f", 0.1407, 0.0221, 0.5307], ["O", "8f", 0.1485, 0.4957, 0.2866], ["O", "8f", 0.217, 0.2343, 0.813], ["O", "8f", 0.2339, 0.4373, 0.4515]], "relaxed_in": "r²SCAN", "starting_structure": "a measured one from the Crystallography Open Database"}, "values": {"band_gap_in_mBJ_in_eV": 3.12, "excess_of_the_least_direct_gap_over_the_band_gap_in_mBJ_in_eV": 0.01}, "notes_on_the_results": {"notes": ["Band gap in mBJ, by VASP, on the structure that r²SCAN gave: 3.12 eV, indirect, from a point near k = (0.33, 0.39, −0.17) to Γ. The least direct gap is 3.13 eV, at a point near k = (0.2, 0.37, −0.14). Here k is in the reciprocal axes of the conventional cell.", "The potential's strength c, which follows from the cell's mean of |∇ρ|/ρ, is 1.42. Becke and Johnson's own potential has c = 1.", "Band gap in r²SCAN itself, by our DFT code in the ground state: 3.05 eV, indirect, from a point near k = (0.47, 0.42, −0.15) to a point near k = (0, 0.25, 0)."]}, "run_times": {"this_calculation": ["VASP, mBJ ground state and band-edge search (46 atoms, 15 k-points): 59 min on 16 vCPUs (AMD EPYC)."]}}